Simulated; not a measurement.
{"formula": "In2SnTe2", "space_group": "C2/m", "property": "electric field gradients and quadrupole couplings", "method": {"name": "r²SCAN+rVV10", "program": "dft", "known_error": "These runs use's own PAW data, which differ from the ground state's."}, "notes": ["The gradients are for atoms at rest. Vzz is the tensor's principal value of largest size. A coupling is the size of eQVzz/h, for the isotope's tabulated quadrupole moment Q (Stone, IAEA, INDC(NDS)-0833, 2021). A site's number counts its element's sites in the structure's order.", "Spin–orbit coupling is left out, which can move the gradients at and beside In, Sn and Te. In our tests it moved some heavy elements' by next to nothing, and Bi's in Bi₂Se₃ by over half."], "caution": "Some of these results are doubtful; see the notes after them.", "structure": {"cell": {"a": 16.243, "b": 4.611, "c": 9.177, "beta": 106.69}, "sites": [["In", "4i", 0.0102, 0, 0.2581], ["In", "4i", 0.3493, 0, 0.678], ["Sn", "4i", 0.3484, 0, 0.1782], ["Te", "4i", 0.1577, 0, 0.5866], ["Te", "4i", 0.1607, 0, 0.0719]], "relaxed_in": "r²SCAN+rVV10", "starting_structure": "a calculated one from the Alexandria database"}, "values": {"sites": {"In1": {"Vzz_1e21_V_per_m2": 4.42, "asymmetry": 0.45, "Vzz_axis": "at 84° to its shortest bond (to In)", "isotope": "115In", "quadrupole_coupling_size_MHz": 82.6, "highest_NQR_line_MHz": 13.5}, "In2": {"Vzz_1e21_V_per_m2": -10.0, "asymmetry": 0.33, "Vzz_axis": "towards a neighbouring Te", "isotope": "115In", "quadrupole_coupling_size_MHz": 187, "highest_NQR_line_MHz": 30.8}, "Sn": {"Vzz_1e21_V_per_m2": -11.2, "asymmetry": 0.18}, "Te1": {"Vzz_1e21_V_per_m2": -4.09, "asymmetry": 0.86}, "Te2": {"Vzz_1e21_V_per_m2": 11.8, "asymmetry": 0.66}}}, "ground_state": {"method": "r²SCAN+rVV10", "program": "dft", "energy_above_hull_meV_per_atom": 167, "magnetic_order": "none"}, "notes_on_the_results": {"notes": ["By Löwdin's projections in the DFT code, In1's p orbital along the axis of Vzz holds 0.40 electrons, and the two across it 0.48 each on average; In2's p orbital along the axis of Vzz holds 0.58 electrons, and the two across it 0.47 each on average. These counts move charge from anions to cations, so they compare only between sites with like neighbours, and to about 0.03 electron. In our tests an imbalance of under 0.2 electron followed the gradient poorly.", "At Sn, Te1 and Te2, a coarser mesh of k-points may change the gradient by up to a quarter, or by 0.04 × 10²¹ V/m² where it is small.", "Where the asymmetry is near 1, Vzz's sign and axis say little.", "The remaining notes are on the crystal's structure and ground state.", "The ground state's bands, in r²SCAN+rVV10, touch or overlap only slightly, and that functional can close a real gap."]}, "run_times": {"this_property": ["r²SCAN+rVV10 single point with electric field gradients (10 atoms, 1,323 k-points): 1.7 min on 16 vCPUs (Intel Xeon).", "r²SCAN+rVV10 single point with electric field gradients on a coarser k-mesh as a check (10 atoms, 600 k-points): 1.9 min on 4 vCPUs (Intel Xeon).", "r²SCAN+rVV10 single point (10 atoms, 135 k-points): 15 s on 16 vCPUs (Intel Xeon).", "Together these used 39 vCPU-minutes."]}}